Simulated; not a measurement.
{"formula": "ZnGa2Se4", "space_group": "I-4", "property": "relaxed structure and ground state", "method": {"name": "LDA", "program": "dft", "in_general": "The crystal is relaxed with density functional theory in a plane-wave PAW code, using LDA, the local density approximation, with spin. DFT starts from a learned potential's guess (PET-MAD or PET-OMat) where that lies near the starting structure, and from the starting structure too where the guess goes far. A few collinear magnetic orders are tried wherever a moment survives, and the relaxation keeps the starting symmetry unless such an order lowers it. All this is at 0 K, for perfectly ordered crystals, without zero-point energy, spin–orbit coupling, a Hubbard U or long-range dispersion forces.", "caveats": ["Its PAW files were made for PBE, and in tests two programs' LDA formation energies typically differed by 0.01 eV per atom, and by 0.02 in oxides."]}, "structure": {"cell": {"a": 5.433, "c": 10.746}, "sites": [["Zn", "2a", 0, 0, 0], ["Ga", "2b", 0, 0, 0.5], ["Ga", "2c", 0, 0.5, 0.25], ["Se", "8g", 0.23, 0.2663, 0.6349]], "relaxed_in": "LDA", "starting_structure": "a calculated one from the Materials Project", "before_relaxation": {"space_group": "I-4", "cell": {"a": 5.561, "c": 10.953}, "sites": [["Zn", "2a", 0, 0, 0], ["Ga", "2b", 0, 0, 0.5], ["Ga", "2c", 0, 0.5, 0.25], ["Se", "8g", 0.2357, 0.2572, 0.6322]]}}, "values": {"volume_Å3_per_atom": 22.66, "density_g_per_cm3": 5.45, "formation_energy_eV_per_atom": -0.611, "band_gap_eV": 1.44, "least_direct_gap_eV": 1.44, "magnetic_order": "none"}, "notes_on_the_results": {"notes": ["Relaxed ZnGa₂Se₄: space group I-4, 7 atoms in the primitive cell, 22.66 Å³ per atom, 5.45 g/cm³", "Neighbours: Zn has 4 Se at 2.42 Å [ZnSe₄ tetrahedron]. Ga1 has 4 Se at 2.40 Å [GaSe₄ tetrahedron]. Ga2 has 4 Se at 2.40 Å [GaSe₄ tetrahedron, angles 105 to 118°]. Se has 2 Ga at 2.40 Å and 1 Zn at 2.42 Å. The shortest Zn–Ga distance is 3.82 Å and Ga–Ga 3.82 Å.", "Formation energy: −0.611 eV per atom, from hcp Zn (space group P6_3/mmc), α-Ga (space group Cmce) and trigonal Se (space group P3_121).", "Magnetism: no moments survive from a start with parallel spins.", "Band gap (LDA): 1.44 eV, direct, at Γ."]}, "run_times": {"this_calculation": ["LDA single point, 2 runs (7 atoms): 6 s (75 k-points, spin-polarised) and 11 s (245 k-points) on 4 vCPUs.", "LDA relaxation (7 atoms, 75 k-points, 6 steps): 6 s on 4 vCPUs (AMD EPYC).", "LDA single point with band energies, 2 runs (7 atoms, 75 k-points): 4 s (bands at 13 k-points) and 8 s (bands at 80 k-points) on 4 vCPUs (AMD EPYC).", "Together these used 2.3 vCPU-minutes."]}}